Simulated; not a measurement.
{"formula": "Ni9S8", "space_group": "C222", "property": "relaxed structure and formation energy", "method": {"name": "r²SCAN", "program": "dft", "known_error": "On compounds other than oxides and halides in our tests, it missed measured formation enthalpies by 0.06 eV per atom and volumes by 1.6% on average. Its competing phases and elements may have used any of our builds. Put on one zero, their energies agreed within 0.13 meV per atom in nine of ten, but about one magnetic run in fifty ended in another state."}, "notes": ["A learned potential took the relaxation's first steps, and DFT finished it. No distortion of lower symmetry was looked for, except any that an order of spins or orbitals brings, so the crystal may be unstable against one.", "The hull is built from a list of measured and predicted phases of these elements, in the same method. Most of those were relaxed by a learned potential and then loosely by DFT, which in a few left the potential's cell as it was.", "In our tests the cohesive energies of 22 transition metals missed by 0.4 eV per atom on average, and a compound carries its elements' errors in proportion.", "The states at the Fermi level are averaged over about 0.1 eV.", "A label such as Ni1 counts that element's sites, in the structure's order.", "The formation energy is relative to ferromagnetic fcc Ni and orthorhombic S₈.", "The relaxed crystal is itself among the listed phases, one from the Materials Project."], "values": {"formation_energy_eV_per_atom": -0.453, "energy_above_hull_meV_per_atom": 17, "cohesive_energy_eV_per_atom": 4.31, "band_gap_eV": 0.0, "states_at_fermi_level_per_eV_per_atom": 0.6, "unenhanced_sommerfeld_coefficient_mJ_per_K2_per_mol_of_atoms": 1.42, "density_g_per_cm3": 5.48, "volume_Å3_per_atom": 13.98, "magnetic_order": "none", "dimensions_of_bonding": 3, "is_polar": false, "nearest_neighbours_Å": {"Ni–S": 2.15}, "neighbours": {"Ni1": "4 S at 2.17 Å and 2 Ni at 2.56 Å [NiS₄ tetrahedron]", "Ni2": "4 S at 2.19 Å and 4 Ni (2 at 2.62 and 2 at 2.65 Å) [NiS₄ tetrahedron]", "Ni3": "4 S (2 at 2.23 and 2 at 2.24 Å) and 5 Ni (2 at 2.48, 1 at 2.56 and 2 at 2.86 Å)", "Ni4": "4 S (2 at 2.20 and 2 at 2.23 Å) and 3 Ni (2 at 2.56 and 1 at 2.62 Å) [NiS₄ tetrahedron, angles 88 to 116°]", "Ni5": "4 S (2 at 2.19 and 2 at 2.23 Å) and 5 Ni (2 at 2.49, 1 at 2.65 and 2 at 2.86 Å)", "Ni6": "4 S (2 at 2.15 and 2 at 2.16 Å) [NiS₄ tetrahedron, angles 99 to 120°]", "Ni7": "5 S at 2.25 to 2.32 Å and 1 Ni at 2.56 Å", "Ni8": "5 S at 2.23 to 2.35 Å and 3 Ni (1 at 2.48, 1 at 2.49 and 1 at 2.72 Å)", "S1, S2, S3 and S4": "5 Ni at 2.15 to 2.35 Å"}, "lowest_mixture_of_other_formulas": [{"formula": "NiS", "space_group": "P6_3/mmc", "share_of_atoms": 0.706, "formation_energy_eV_per_atom": -0.486}, {"formula": "Ni3S2", "space_group": "R32", "share_of_atoms": 0.294, "formation_energy_eV_per_atom": -0.432, "structure_is_from": "the Materials Project"}], "energy_above_that_mixture_meV_per_atom": 17}, "measured": ["Measured: density 5.273 g/cm³ (godlevskite, calculated from X-ray cell)."], "structure": {"cell": {"a": 9.213, "b": 11.081, "c": 9.308}, "sites": [["Ni", "2a", 0, 0, 0], ["Ni", "2c", 0.5, 0, 0.5], ["Ni", "4e", 0.2783, 0, 0], ["Ni", "4h", 0, 0.2636, 0.5], ["Ni", "4j", 0, 0.5, 0.2151], ["Ni", "4k", 0.25, 0.25, 0.7301], ["Ni", "8l", 0.1258, 0.0875, 0.3736], ["Ni", "8l", 0.1265, 0.3171, 0.1218], ["S", "8l", 0.1184, 0.3486, 0.8803], ["S", "8l", 0.1195, 0.1211, 0.6138], ["S", "8l", 0.1322, 0.1164, 0.1342], ["S", "8l", 0.1326, 0.3846, 0.3607]], "relaxed_in": "r²SCAN", "before_relaxation": {"source": "a calculated one from the Materials Project", "space_group": "C222", "cell": {"a": 9.203, "b": 11.078, "c": 9.314}, "sites": [["Ni", "2a", 0, 0, 0], ["Ni", "2c", 0.5, 0, 0.5], ["Ni", "4e", 0.2779, 0, 0], ["Ni", "4h", 0, 0.2635, 0.5], ["Ni", "4j", 0, 0.5, 0.2144], ["Ni", "4k", 0.25, 0.25, 0.7304], ["Ni", "8l", 0.1261, 0.0876, 0.3733], ["Ni", "8l", 0.1261, 0.3171, 0.1217], ["S", "8l", 0.1186, 0.3486, 0.8806], ["S", "8l", 0.1195, 0.1212, 0.6137], ["S", "8l", 0.1323, 0.1165, 0.1342], ["S", "8l", 0.1323, 0.3847, 0.3604]]}}, "notes_on_the_results": {"notes": ["Through its 4 to 5 S, each Ni shares edges with 0 to 5 Ni, and corners with 8 to 16 Ni (Ni–S–Ni 81 to 139°).", "Another structure of this formula, one built by analogy with a form of Co₉S₈, in space group Fm-3m, lies 10 meV per atom above the crystal.", "No lower state came from starting with parallel or opposed spins."]}, "run_times": {"relaxation_and_ground_state": ["The learned potential PET-OMat, first guess at the structure, which DFT may not use (34 atoms): 11 s on 4 vCPUs (Intel Xeon).", "r²SCAN single point, 24 runs: from 13 s (34 atoms, 128 k-points, light settings) to 4.7 min (34 atoms, 108 k-points, spin-polarised, light settings) on 16 vCPUs, summing to 54 min.", "r²SCAN relaxation (34 atoms, 96 k-points, 5 steps): 64 s on 16 vCPUs (Intel Xeon).", "r²SCAN single point with band energies (34 atoms, 108 k-points, bands at 95 k-points): 2.4 min on 16 vCPUs (Intel Xeon).", "Together these used 15 vCPU-hours."]}}